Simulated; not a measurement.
{"formula": "CaLaFeTaO6", "space_group": "Pc", "property": "orbital make-up of the electronic states", "method": {"name": "r²SCAN+U (U = 2.5 eV on Fe), with Löwdin's projections of the states", "program": "our DFT code", "known_error": "In our tests on eleven compounds of Cr to Ni, VASP's U, which acts on other orbitals than our DFT code's, gave the d states 1 to 9 points more of the valence edge, in one made the lowest empty state another band's, and moved the d states' centre up by up to 0.4 eV and the anion's p down by up to 0.6 in the five where those were compared, while another choice of orbitals often changes a share by 10 to 60% of itself."}, "notes": ["Our DFT code projects the states on free atoms' orbitals, made orthogonal by Löwdin's method, and our own script averages over energy, so counts and shares are approximate.", "A shell's centre is the mean energy of the middle 80% of its filled states, over all its element's atoms, and its marks are the means around their 10% and 90% points. Its count includes its share of the bonds, so a formally empty shell has one too.", "What a shell has below the lowest energy that is counted, as in the 2s bands of N, O and F, is left out, so its count can be short.", "Energies are from the valence-band top, and states are counted down to −12 eV. A shell may have gaps between its marks, so its centre is a mean and needn't be a level. Weight in a distant band can pull a mark far out, and the centre too.", "The U lowers the filled states of the shell that it acts on and raises the empty ones, so these figures depend on its size.", "The shares of the highest filled and the lowest empty state are means over any states that are degenerate with them. Those within 0.3 eV can differ, since a flatter band nearby can outweigh that state.", "The rest of the states lies in shells that aren't named, such as most elements' outer s, or in no orbital, as between the atoms. Most metals' empty p shells aren't projected on, so their neighbours' counts and shares take in part of that weight.", "The empty d shell of Ca is projected on for the shares, and not for the counts.", "The d shells of Ca and La are wide enough to take in part of the neighbours' states, so their weight in the filled states can be too high.", "The f shell of La is empty in the free atom, so its count is mixed in from other states, and its weight in the filled states depends much on the projection.", "r²SCAN puts the empty f levels of La too low, so their share of the lowest empty states can be too high.", "These states are calculated without spin–orbit coupling, which would split Ta 5d.", "The remaining notes are on the crystal's structure and ground state.", "In our tests on oxides, the gap in r²SCAN with a U missed measured ones by 0.5 eV on average, and was about as often too wide as too narrow.", "r²SCAN+U can choose the wrong magnetic order, or give one to a crystal that really has none."], "caution": "The crystal's structure or ground state is in some doubt; see the notes after the results.", "structure": {"cell": {"a": 5.588, "b": 5.774, "c": 9.545, "beta": 125.11}, "sites": [["Ca", "2a", 0, 0.1927, 0], ["La", "2a", 0.469, 0.3012, 0.4962], ["Fe", "2a", 0.2345, 0.2504, 0.7487], ["Ta", "2a", 0.7323, 0.2462, 0.2466], ["O", "2a", 0.0659, 0.0559, 0.2953], ["O", "2a", 0.3962, 0.4349, 0.1995], ["O", "2a", 0.4934, 0.0354, 0.6987], ["O", "2a", 0.5884, 0.2763, 0.0026], ["O", "2a", 0.8873, 0.2175, 0.4938], ["O", "2a", 0.9688, 0.4657, 0.7997]], "relaxed_in": "r²SCAN+U (U = 2.5 eV on Fe)", "starting_structure": "a calculated one from the Materials Project"}, "values": {"filled_shells": {"La 5d": {"electrons_per_atom": 1.2, "centre_eV": -4.47, "lower_mark_eV": -6.1, "upper_mark_eV": -2.8}, "La 4f": {"electrons_per_atom": 0.2, "centre_eV": -3.38, "lower_mark_eV": -5.4, "upper_mark_eV": -2.0}, "Fe 3d": {"electrons_per_atom": 6.1, "centre_eV": -3.48, "lower_mark_eV": -6.1, "upper_mark_eV": -0.4}, "Ta 5d": {"electrons_per_atom": 2.4, "centre_eV": -5.29, "lower_mark_eV": -6.3, "upper_mark_eV": -3.6}, "O 2p": {"electrons_per_atom": 5.0, "centre_eV": -3.85, "lower_mark_eV": -5.9, "upper_mark_eV": -2.2}}, "shares_within_0.3_eV_of_the_valence_band_top_percent": {"Fe 3d": 84, "O 2p": 12, "Ta 5d": 2, "La 5d": 1, "La 4f": 1, "the rest": 1}, "shares_within_0.3_eV_of_the_conduction_band_bottom_percent": {"Ta 5d": 38, "Fe 3d": 26, "La 4f": 11, "O 2p": 11, "La 5d": 7, "Ca 3d": 2, "the rest": 4}, "shares_of_the_highest_filled_state_percent": {"Fe 3d": 82, "O 2p": 15, "Ta 5d": 1, "La 4f": 1, "the rest": 1}, "shares_of_the_lowest_empty_state_percent": {"Ta 5d": 42, "Fe 3d": 27, "La 5d": 10, "O 2p": 9, "La 4f": 6, "Ca 3d": 3, "the rest": 4}}, "ground_state": {"method": "r²SCAN+U", "program": "our DFT code", "energy_above_hull_meV_per_atom": 0, "magnetic_order": "antiferromagnetic"}, "notes_on_the_results": {"notes": ["The remaining notes are on the crystal's structure and ground state.", "The lowest calculated mixture of competing phases rests on the fitted energy of Fe, with which that metal's compounds are usually off by 0.1 eV for each of its atoms, and seldom by over 0.3. Alloys and other metal-rich compounds of Fe are left out in r²SCAN+U, and one of them might lower the mixture.", "The electrons with a U may settle in several states, and this is the lowest that a search found in this cell."]}, "run_times": {"this_property": ["Our DFT code, r²SCAN+U single point with density of states, 2 runs (40 atoms, 45 k-points, 360-point k-mesh for the density of states, spin-polarised): 5.3 to 6.0 min each on 16 vCPUs (AMD EPYC).", "Of these, the runs added for the analysis of the shells (methods run: r²SCAN+U) used 84 vCPU-minutes.", "Of these, the runs added for the analysis of the band edges (methods run: r²SCAN+U) used 95 vCPU-minutes.", "A calculation may also rest on runs that weren't added for it."]}}